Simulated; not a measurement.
{"formula": "HfZr2NbZn8", "space_group": "R3m", "property": "plasma frequency and Fermi velocity", "method": {"name": "r²SCAN", "program": "The DFT code and BoltzTraP2 26.3.1", "known_error": "In our tests on 28 metals, its plasma frequencies missed the measured ones by 13% in the median and were mostly too high, most of all in the magnets Fe and FeSn, at 1.7 and 2.6 times the measured."}, "notes": ["BoltzTraP2 interpolated the bands from 484 irreducible k-points. The sums over the Fermi surface are at 300 K, without spin–orbit coupling. The plasma frequency is Drude's, unscreened. All electrons are taken to have one mean free path λ, which isn't calculated. Correlations that make electrons heavier are left out.", "These are the figures of the magnetic order that is given, and can change much with that order.", "The remaining notes are on the crystal's structure and ground state.", "r²SCAN can give a metal moments that are too large, or that the real one lacks, and can choose the wrong order."], "structure": {"cell": {"a": 5.147, "c": 25.072}, "sites": [["Hf", "3a", 0, 0, 0], ["Zr", "3a", 0, 0, 0.1257], ["Zr", "3a", 0, 0, 0.5024], ["Nb", "3a", 0, 0, 0.6242], ["Zn", "3a", 0, 0, 0.313], ["Zn", "3a", 0, 0, 0.8131], ["Zn", "9b", 0.1659, 0.8341, 0.8985], ["Zn", "9b", 0.1682, 0.8318, 0.3945]], "relaxed_in": "r²SCAN", "starting_structure": "a calculated one, made by putting other elements into a structure from the Materials Project or the Crystallography Open Database and relaxing it with the learned potential PET-OMat"}, "values": {"plasma_frequency_eV": 2.93, "rms_fermi_velocity_1e5_m_per_s": 3.61, "resistivity_times_mean_free_path_1e-16_ohm_m2": 21.8, "lowest_plasma_frequency_eV": 1.96, "highest_plasma_frequency_eV": 3.32, "resistivity_times_mean_free_path_along_best_axis_1e-16_ohm_m2": 17.1, "resistivity_times_mean_free_path_along_worst_axis_1e-16_ohm_m2": 47.9}, "ground_state": {"method": "r²SCAN", "program": "dft", "energy_above_hull_meV_per_atom": 13, "magnetic_order": "antiferromagnetic"}, "notes_on_the_results": {"notes": ["The plasma frequency is 3.32 eV in the ab plane and 1.96 along c, with a root mean square of 2.93. On their own k-mesh, these sums have 0.40 states per eV and atom at the Fermi level.", "The resistivity times λ is 17.1 × 10⁻¹⁶ Ω m² in the ab plane and 47.9 along c, with a harmonic mean of 21.8."]}, "run_times": {"this_property": ["r²SCAN single point with band energies, 7 runs (24 atoms, 256 k-points, spin-polarised): from 59 s (bands at 30 k-points) to 5.8 min (bands at 484 k-points) on 16 vCPUs (AMD EPYC), summing to 23 min.", "BoltzTraP2, band interpolation and Boltzmann transport, 4 runs (24 atoms, 26 bands): from 5 s (30 irreducible k-points) to 9 s (484 irreducible k-points) on 4 vCPUs (AMD EPYC), summing to 25 s.", "Together these used 6.1 vCPU-hours."]}}